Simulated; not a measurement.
{"formula": "NaSnS2", "space_group": "R-3m", "property": "surface energy and work function", "of": {"face": "(0 0 0 1)", "termination": "half a plane of Na, with S at 1.83 Å beneath it as cut"}, "method": {"name": "r²SCAN on a slab", "program": "dft", "known_error": "In our r²SCAN tests, work functions were 0.2 eV too low on average and up to 0.7 (37 faces of 16 crystals), and five elements' mean surface energies within 21% of measurement; compounds' are untested."}, "notes": ["The surface stress is rough: in our test on one face of a metal, it went from 0.8 to 1.9 N/m with the mesh and the thickness.", "The cut leaves half of one plane on each side, and a face that ends in a whole plane can have very different values.", "The cut breaks 23.1 Na–S (2.89 Å) bonds per nm², for the two new faces together.", "The slab is bare and stoichiometric. A learned potential (PET-OMat) chose its cut and starting positions, from which r²SCAN relaxed it. A reconstruction may have been missed, and no other thickness was tried.", "The values leave out spin–orbit coupling."], "structure": {"cell": {"a": 3.872, "c": 20.317}, "sites": [["Na", "3a", 0, 0, 0], ["Sn", "3b", 0, 0, 0.5], ["S", "6c", 0, 0, 0.2435]], "relaxed_in": "r²SCAN", "starting_structure": "a calculated one from the Materials Project", "slab": {"atoms": 16, "thickness_A": 13.5, "surface_cell": {"a": 3.87, "b": 6.71, "gamma": 90.0}}}, "values": {"surface_energy_J_per_m2": 0.55, "work_function_eV": 1.38, "tensile_surface_stress_averaged_over_directions_N_per_m": -1.7, "outer_atoms_move_out_from_slab_middle_A": {"Na": -0.36}}, "ground_state": {"method": "r²SCAN", "program": "dft", "energy_above_hull_meV_per_atom": 90, "magnetic_order": "none"}, "run_times": {"this_property": ["The learned potential PET-OMat, first guess at the structure, which DFT may not use (4 atoms): 11 s on 4 vCPUs (AMD EPYC).", "The learned potential PET-OMat, screening and relaxations of candidate slabs, 3 runs (at most 112 atoms): from 24 s (1 face) to 2.0 min (13 faces) on 16 vCPUs (AMD EPYC), summing to 2.9 min.", "r²SCAN relaxation in a fixed cell, 2 runs (cell with vacuum): 18 s (16 atoms, 60 k-points, 5 steps) and 28 s (24 atoms, 50 k-points, 8 steps) on 16 vCPUs (AMD EPYC).", "r²SCAN relaxation in a fixed cell (36 atoms, 24 k-points, cell with vacuum, 7 steps): 5 s on one H100 GPU.", "r²SCAN single point, 4 runs: from 21 s (24 atoms, 98 k-points, cell with vacuum) to 71 s (36 atoms, 48 k-points, cell with vacuum) on 16 vCPUs, summing to 2.4 min.", "r²SCAN single point, 2 runs (4 atoms): 33 s (2,352 k-points) and 52 s (2,544 k-points) on 4 vCPUs.", "Together these used 1.7 vCPU-hours and 5 s of an H100.", "These runs were for 3 cuts of its faces together."]}}